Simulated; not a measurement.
{"formula": "Al2VO(BO3)2", "space_group": "R32", "property": "orbital make-up of the electronic states", "method": {"name": "r²SCAN+U (U = 1 eV on V), with Löwdin's projections of the states", "program": "our DFT code", "known_error": "In our tests on eleven compounds of Cr to Ni, VASP's U, which acts on other orbitals than our DFT code's, gave the d states 1 to 9 points more of the valence edge, in one made the lowest empty state another band's, and moved the d states' centre up by up to 0.4 eV and the anion's p down by up to 0.6 in the five where those were compared, while another choice of orbitals often changes a share by 10 to 60% of itself."}, "notes": ["Our DFT code projects the states on free atoms' orbitals, made orthogonal by Löwdin's method, and our own script averages over energy, so counts and shares are approximate.", "A shell's centre is the mean energy of the middle 80% of its filled states, over all its element's atoms, and its marks are the means around their 10% and 90% points. Its count includes its share of the bonds, so a formally empty shell has one too.", "What a shell has below the lowest energy that is counted, as in the 2s bands of N, O and F, is left out, so its count can be short.", "Energies are from the valence-band top, and states are counted down to −12 eV. A shell may have gaps between its marks, so its centre is a mean and needn't be a level. Weight in a distant band can pull a mark far out, and the centre too.", "The U lowers the filled states of the shell that it acts on and raises the empty ones, so these figures depend on its size.", "The shares of the highest filled and the lowest empty state are means over any states that are degenerate with them. Those within 0.3 eV can differ, since a flatter band nearby can outweigh that state.", "The remaining notes are on the crystal's structure and ground state.", "In our tests on oxides, the gap in r²SCAN with a U missed measured ones by 0.5 eV on average, and was about as often too wide as too narrow.", "r²SCAN+U can choose the wrong magnetic order, or give one to a crystal that really has none."], "caution": "Some of these results are doubtful; see the notes after them.", "structure": {"cell": {"a": 4.676, "c": 22.91}, "sites": [["Al", "6c", 0, 0, 0.4269], ["V", "3a", 0, 0, 0], ["B", "6c", 0, 0, 0.2704], ["O", "3b", 0, 0, 0.5], ["O", "18f", 0.0063, 0.7102, 0.2713]], "relaxed_in": "r²SCAN+U (U = 1 eV on V)", "starting_structure": "a calculated one from the Open Quantum Materials Database"}, "values": {"filled_shells": {"Al 3p": {"electrons_per_atom": 0.7, "centre_eV": -6.12, "lower_mark_eV": -9.0, "upper_mark_eV": -3.1}, "V 3d": {"electrons_per_atom": 3.4, "centre_eV": -0.89, "lower_mark_eV": -5.7, "upper_mark_eV": -0.1}, "B 2p": {"electrons_per_atom": 1.0, "centre_eV": -7.51, "lower_mark_eV": -8.7, "upper_mark_eV": -5.4}, "O 2p": {"electrons_per_atom": 5.1, "centre_eV": -5.63, "lower_mark_eV": -8.9, "upper_mark_eV": -3.2}}, "shares_within_0.3_eV_of_the_valence_band_top_percent": {"V 3d": 89, "O 2p": 7, "B 2p": 1, "the rest": 2}, "shares_within_0.3_eV_of_the_conduction_band_bottom_percent": {"Al 3p": 9, "V 3d": 6, "O 2p": 2, "B 2p": 1, "the rest": 82}, "shares_of_the_highest_filled_state_percent": {"V 3d": 88, "O 2p": 9, "the rest": 2}, "shares_of_the_lowest_empty_state_percent": {"Al 3p": 4, "V 3d": 3, "B 2p": 1, "the rest": 92}}, "ground_state": {"method": "r²SCAN+U", "program": "our DFT code", "energy_above_hull_meV_per_atom": 89, "magnetic_order": "antiferromagnetic"}, "notes_on_the_results": {"notes": ["The rest of the states lies in shells that aren't named, such as most elements' outer s, or in no orbital, as between the atoms. At the conduction-band bottom it is so large that the named shells are a poor description. Most metals' empty p shells aren't projected on, so their neighbours' counts and shares take in part of that weight."]}, "run_times": {"this_property": ["Our DFT code, r²SCAN+U single point with density of states (24 atoms, 144 k-points, 1,183-point k-mesh for the density of states, spin-polarised): 2.3 min on 16 vCPUs (AMD EPYC)."]}}